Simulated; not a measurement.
{"molecule": "SnMe(NMe2)2", "what": "The cross section and rate for the ionisation of bis(dimethylamido)(methyl)tin by electrons, with its polarisability, in the gas", "formula": "C5H15N2Sn", "ligands": {"Me": "methyl", "NMe2": "dimethylamido"}, "about": "Each species is calculated as one molecule in vacuum, in its lowest form found. Molecules are chosen to fill series, and some have never been made.", "series": ["The ions of MMe(NMe2)2, in the gas", "The ions of Sn(NMe2)2X, in the gas", "The ions of SnMeX2, in the gas", "The ions of SnMe₃₋ₙ(NMe2)ₙ, in the gas", "The ions of SnMe(NMe2)ₙ, in the gas"], "method": {"structure": "The lowest form found of the neutral, a doublet, from starts that the learned potential OrbMol-v2 proposed. It was relaxed in ωB97X-D3(BJ), in PySCF.", "cross_section": "The binary-encounter-Bethe (BEB) model of Kim and Rudd (Phys. Rev. A 50, 3954), a formula with no fitted constant, on the binding and kinetic energies of Hartree–Fock orbitals from PySCF 2.15.1. Those are in def2-TZVP. The level with the largest share (87%) of the orbital that ωB97X-D3(BJ)'s ion lacks is moved to ωB97M-V's vertical ionisation energy, as is any that lies above that, and the others keep Hartree–Fock's energies, which are often too deep. The rates depend strongly on those levels, so they're rougher than the peak. It's the total over all the ions that a collision gives, but leaves out excitation followed by autoionisation. Orbitals of like energies are listed together. Atoms beyond Ne have that basis uncontracted, and SBKJC core potentials, after Huo and Kim (Chem. Phys. Lett. 319, 576). Ionisation from those cores is left out.", "on_G₀W₀'s_levels": "The same sum, on ωB97X-D3(BJ)'s orbitals in that basis, with their binding energies from PySCF's G₀W₀ (density-fitted, by analytic continuation), and with no level moved. Each estimates a band of the photoelectron spectrum, without spin–orbit coupling, though beyond about 20 eV a real band often breaks up into satellites. Levels that DFT puts deeper than 40 eV only keep DFT's energies, and are marked so. A level's make-up is Löwdin's, in the free atoms' orbitals. Each spin has levels of its own, which only roughly stand for the ion's multiplets.", "dipole_and_polarisability": "ωB97M-V without its VV10 term, in PySCF, with all electrons in x2c-TZVPPall and diffuse functions. The polarisability is the electronic part alone, from the dipole in small static fields."}, "checks_against_measurements": ["On 13 measured peak cross sections of main-group molecules (etchants, CO2 and halides of Si, Ga, Ge and Sn), BEB on Hartree–Fock's levels is off by a mean of 1.54 Å² (20.6%), and it misses the limits that were set beforehand (20% in values, 50% in their differences, and 85% of those with the right sign). Its mean signed error is -9.8%, and its largest is 3.71 Å². Its differences between related molecules are 38% off, and 10 of the 11 that are clearly not zero have the right sign. On those 13, BEB on G₀W₀'s levels is off by 22.7%, and misses the limits too. On 7 more (alcohols, oxides of nitrogen and C2H2), which are too few to judge, the two are off by 12.5% and 20.6%, or 16.1% and 19.5% with a rough value for SiMe4.", "The rates, and the cross sections away from the peak, aren't checked.", "On 240 measured photoelectron bands up to 20 eV, of 50 small closed-shell molecules with no metal (matched in order), G₀W₀ is off by a mean of 0.24 eV (1.6%) and at most 1.0 eV, which passes the limit of 3% that was set beforehand. On 58 measured first bands of closed shells, many with heavy atoms, G₀W₀ is off by a mean of 0.15 eV (1.3%) and at most 0.5 eV, which passes the limit of 3% that was set beforehand. Radicals' aren't checked.", "On 16 measured polarisabilities (of hydrides, halides, three metallocenes and OsO4), ωB97M-V is off by a mean of 0.31 Å³ (3.6%), which passes the limit of 6% that was set beforehand, as do its trends. It had no case like this one, so this counts as unchecked."], "doubts": ["Some of these results are doubtful; see the notes after them."], "vertical_ionisation_energy_eV": {"ωB97M-V": 6.77, "PBE0-D3(BJ)": 6.54, "r²SCAN-D4": 6.42, "B2GP-PLYP-D3(BJ)": 6.74}, "Hartree–Fock_orbitals_[binding_eV,kinetic_eV,electrons]": [[7.9, 28.2, 1, "moved to the ionisation energy"], [8.6, 38.8, 1], [9.1, 35.3, 1], [9.5, 41.8, 1], [10.3, 31.2, 1], [10.9, 30.2, 1], [11.6, 32.1, 1], [11.8, 38.7, 1], [12.0, 38.5, 1], [13.6, 33.6, 4], [14.4, 26.9, 5], [14.9, 25.5, 4], [15.1, 24.9, 1], [16.0, 33.7, 4], [16.5, 26.4, 4], [16.9, 26.4, 2], [18.0, 25.7, 2], [22.2, 38.1, 3], [22.6, 36.5, 1], [25.1, 32.3, 2], [25.6, 36.4, 4], [31.8, 46.0, 4], [305.7, 436.0, 10], [422.5, 601.9, 4]], "BEB_cross_section_Å²": {"8 eV": 0.226, "10 eV": 0.805, "12 eV": 1.75, "15 eV": 3.66, "20 eV": 8.52, "30 eV": 15.6, "50 eV": 21.4, "70 eV": 22.6, "100 eV": 21.8, "200 eV": 17.1, "500 eV": 9.93, "1000 eV": 5.99}, "its_peak": {"eV": 72, "Å²": 22.6}, "BEB_rate_coefficient_for_Maxwellian_electrons_m³_per_s": {"kT = 2 eV": {"value": 1.1e-15, "with_the_methods'_highest_and_lowest_ionisation_energies": [1.1e-15, 1.2e-15]}, "kT = 3 eV": {"value": 6.2e-15, "with_the_methods'_highest_and_lowest_ionisation_energies": [6.2e-15, 6.8e-15]}, "kT = 5 eV": {"value": 3.4e-14, "with_the_methods'_highest_and_lowest_ionisation_energies": [3.4e-14, 3.5e-14]}, "kT = 10 eV": {"value": 1.6e-13, "with_the_methods'_highest_and_lowest_ionisation_energies": [1.6e-13, 1.6e-13]}}, "on_G₀W₀'s_levels": {"G₀W₀_levels_[binding_eV,kinetic_eV,electrons,make-up]": [[7.0, 31.2, 1, "38% N 2p, 26% Sn 5p"], [7.7, 40.9, 1, "72% N 2p"], [8.3, 42.9, 1, "72% N 2p"], [8.4, 34.3, 1, "54% N 2p"], [9.2, 30.9, 1, "40% N 2p, 24% Sn 5p"], [10.3, 31.8, 1, "46% C 2p, 23% N 2p"], [10.7, 33.0, 1, "44% C 2p, 25% N 2p"], [11.0, 39.6, 2, "46% N 2p, 20% C 2p"], [12.8, 34.0, 4, "52% C 2p, 34% H 1s"], [13.4, 25.3, 1, "48% C 2p, 25% H 1s"], [13.6, 27.5, 5, "58% C 2p, 36% H 1s"], [13.9, 25.8, 4, "57% C 2p, 36% H 1s"], [14.8, 34.7, 4, "49% C 2p, 28% N 2p"], [15.1, 26.6, 4, "52% C 2p, 26% H 1s"], [15.6, 27.0, 2, "48% C 2p, 22% H 1s"], [16.4, 26.3, 2, "36% C 2p, 29% N 2p"], [19.8, 39.1, 3, "31% H 1s, 23% C 2s"], [20.0, 36.9, 1, "29% H 1s, 23% C 2s"], [22.0, 32.9, 2, "51% C 2s, 38% H 1s"], [22.6, 37.6, 4, "48% C 2s, 32% H 1s"], [27.0, 46.8, 4, "43% N 2s, 26% C 2s"], [279.8, 435.5, 10, "99% C 1s", "DFT's"], [391.5, 601.4, 4, "100% N 1s", "DFT's"]], "BEB_cross_section_Å²": {"8 eV": 0.197, "10 eV": 1.1, "12 eV": 2.36, "15 eV": 4.94, "20 eV": 10.7, "30 eV": 18.7, "50 eV": 24.7, "70 eV": 25.7, "100 eV": 24.6, "200 eV": 19.1, "500 eV": 11.0, "1000 eV": 6.6}, "its_peak": {"eV": 68, "Å²": 25.7}, "BEB_rate_coefficient_for_Maxwellian_electrons_m³_per_s": {"kT = 2 eV": 1.4e-15, "kT = 3 eV": 8.1e-15, "kT = 5 eV": 4.2e-14, "kT = 10 eV": 2e-13}, "agreement": "Its first level, at 6.96 eV, is 3% above ωB97M-V's vertical ionisation energy. Its peak is 14% above that on Hartree–Fock's levels, and its rate at kT = 3 eV is 29% above theirs."}, "in_ωB97M-V": {"dipole_moment_D": 0.41, "mean_polarisability_Å³": 20.8}, "atoms_in_ωB97X-D3(BJ)_Å": "Sn 0.000 0.000 0.000; C -0.418 0.289 -2.097; H -0.787 1.316 -2.242; H 0.509 0.161 -2.674; H -1.167 -0.429 -2.460; C -2.903 0.813 0.361; N -1.603 0.771 0.999; C -1.703 0.595 2.435; H -2.800 0.924 -0.729; H -3.484 1.682 0.727; H -3.515 -0.093 0.556; H -2.265 -0.318 2.721; H -0.703 0.527 2.892; H -2.223 1.457 2.898; C 2.822 1.058 -0.056; N 1.477 1.371 0.382; C 1.451 2.166 1.592; H 3.414 0.500 0.700; H 2.799 0.452 -0.977; H 3.377 1.988 -0.285; H 1.907 1.656 2.467; H 0.415 2.435 1.844; H 2.014 3.106 1.436", "notes_on_the_results": {"doubts": ["In ωB97M-V, SnMe(NMe2)2⁺ at the neutral's structure is a mixture of spins (⟨S²⟩ is 0.23, against 0.00 for a pure singlet), and no energy is corrected for that."]}, "run_times": ["ωB97X-D3(BJ) relaxations of a neutral species, with its vibrations, and its single points in four functionals and with spin–orbit coupling, and its ions at that structure, its Hartree–Fock orbitals and its dipole in small fields, in PySCF (23 atoms): 2,004 s on 8 vCPUs (AMD EPYC).", "ωB97X-D3(BJ) single points of a neutral and its cation, with the neutral's Hartree–Fock orbitals and G0W0 levels, in PySCF (23 atoms): 382 s on 8 vCPUs (Intel Xeon)."]}